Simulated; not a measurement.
{"formula": "KSrBi", "space_group": "Pnma", "property": "spin–orbit splittings at the band edges", "method": {"name": "r²SCAN with spin–orbit coupling", "program": "dft", "known_error": "In our tests on 11 semiconductors with no atom heavier than tellurium, r²SCAN's split-off energies were typically 5% under the measured ones (in Carrier and Wei, arXiv:cond-mat/0403409), while its gaps are usually too narrow, and its spin splittings have had only one test against measurement (Sakano et al., arXiv:1205.3005)."}, "notes": ["The bands, and so the gap, were made self-consistent with spin–orbit coupling, with no atom moved.", "The crystal has an inversion, which with time reversal keeps every level twofold, so no band's spins are split.", "The remaining notes are on the crystal's structure and ground state.", "Without spin–orbit coupling, the gap in r²SCAN+rVV10 of a compound of Pb, Bi or Po can be far wider than the real one, as it is in PbTe and Bi₂Te₃.", "With spin–orbit coupling a gap in r²SCAN+rVV10 is usually too narrow, so it needn't be nearer the real one than the gap without."], "structure": {"cell": {"a": 8.99, "b": 5.53, "c": 9.904}, "sites": [["K", "4c", 0.0137, 0.25, 0.1786], ["Sr", "4c", 0.1543, 0.25, 0.5811], ["Bi", "4c", 0.2782, 0.25, 0.8992]], "relaxed_in": "r²SCAN+rVV10", "starting_structure": "a calculated one from the Open Quantum Materials Database"}, "values": {"r²SCAN_gap_without_the_coupling_eV": 1.29, "r²SCAN_gap_with_the_coupling_eV": 0.98, "valence_top_at": "Γ", "conduction_bottom_at": "Γ", "valence_spin_splitting_meV": 0, "valence_spin_splitting_coefficient_α_eV_Å": 0, "conduction_spin_splitting_meV": 0, "conduction_spin_splitting_coefficient_α_eV_Å": 0}, "ground_state": {"method": "r²SCAN+rVV10", "program": "dft", "energy_above_hull_meV_per_atom": 0, "magnetic_order": "none"}, "notes_on_the_results": {"notes": ["Without the coupling, neither edge is a threefold level that lies clear of the other bands, so no split-off energy is given."]}, "run_times": {"this_property": ["r²SCAN single point, 2 runs (12 atoms): 21 s (24 k-points) and 36 s (90 k-points) on 4 vCPUs (Intel Xeon).", "r²SCAN single point with band energies (12 atoms, 24 k-points, bands at 58 k-points): 9 s on 16 vCPUs (AMD EPYC).", "r²SCAN single point with band energies (12 atoms, 24 k-points, bands at 4 k-points): 21 s on 4 vCPUs (Intel Xeon).", "r²SCAN+SOC single point with band energies (12 atoms, 24 k-points, with a search for the band edges over many further k-points): 23 s on 16 vCPUs (Intel Xeon).", "Together these used 14 vCPU-minutes."]}}